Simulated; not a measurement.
{"property": "adsorption energy", "adsorbate": "B2H6", "adsorbate_name": "diborane", "adsorbate_formula": "H6B2", "surface": "bare α-Al₂O₃(0001)", "series": ["Adsorption of B2H6 on bare oxides, changing the oxide", "Adsorption of B2H6 on α-Al₂O₃(0001), changing how the surface is ended"], "definition": "The energy of the slab with one adsorbate, less those of the relaxed clean slab and the free adsorbate, so that a negative one means binding. It has no zero-point, thermal or spin–orbit term.", "method": "Plane-wave PAW DFT, with a dipole correction and Gaussian smearing of 0.01 eV, extrapolated to none. r²SCAN+rVV10 relaxed the slabs at a cutoff of 570 eV with the Γ point. rev-vdW-DF2, RPBE-D3, HSE06-D3 and ωB97M-V are self-consistent single points on those structures, at 510 eV (570 for ωB97M-V). D3 is the dftd3 library's, with zero damping for RPBE and Becke–Johnson damping for HSE06. The free adsorbate is in a box, at Γ. The DFT code's cutoffs are the middle of a smooth edge, and its single points have its search for lower electronic states. The slab's runs have no spin, and that with the adsorbate was tested for a magnetic state.", "slab": "The slab was cut from the bulk crystal, with 4 Al–O₃–Al layers, of which the lowest is held. Its back is bare and relaxed. Its cell has 56 Al and 84 O, and one adsorbate on one side, which is 0.73 per nm².", "search": "The learned potential PET-MAD with D3 proposed poses from 80 starts and 48 further moves. DFT took a few steps in 10 trials, and went on to relax 4. The search was for the whole molecule, and didn't look for its reactions, whose products may lie much lower. Starts were put in contact, so a barrier may lie between the gas and a structure here.", "known_errors": "Against 25 measured energies of small molecules on bare MgO, TiO₂ and ZnO, r²SCAN+rVV10 passed our check. It missed them by 0.12 eV on average (20% of their mean), always binding too strongly, and changes between like cases by 0.08 eV (23%). The other methods' errors in the energies were 9% in rev-vdW-DF2, 17% in RPBE-D3, 24% in HSE06-D3 and 19% in ωB97M-V. None of those adsorbates had B, so this case counts as unchecked. In 76 adsorptions of molecules on silicon and, less often, its oxide and nitride, mostly weak ones, the mean differences from our values corrected to CCSD(T) were 8% (0.05 eV) for r²SCAN+rVV10, 10% for rev-vdW-DF2, 12% for ωB97M-V, 15% for RPBE-D3 and 17% for HSE06-D3. In 70 random cases, two searches that were at least as thorough as this one differed by over 0.05 eV in five (by up to 1.2 eV, or about 50%), and in a sixth only one of them found a minimum with the molecule whole. So a lower structure is missed in a few per cent or more. In 25 cases, 1.3 to 2 times the area moved the energy by 0.02 eV on average (1%), and 0.19 at most. In 27 cases on nine crystalline faces, a slab half as thick again moved it by 0.01 eV on average (1%) and 0.08 at most, but on rutile TiO₂(110) the thickness moved it by up to 0.3 eV (12%).", "adsorption_energy_eV": {"r²SCAN+rVV10": -0.66, "rev-vdW-DF2": -0.6, "RPBE-D3": -0.61, "HSE06-D3": -0.72, "ωB97M-V": -0.63}, "agreement": "The 5 functionals agree on the sign. They span 0.12 eV, or 18% of r²SCAN+rVV10's value.", "log10_of_the_desorption_rate_per_s": {"about": "Only an estimate, which takes the binding energy for the barrier. Its prefactor of 1e15 per second is assumed, and could be off by two or three powers of ten. Each 0.1 eV of error in the energy is about another, and r²SCAN+rVV10 mostly binds too strongly, so the true rate is probably higher, and may lie outside the range. A reaction may come first.", "150 °C": {"r²SCAN+rVV10": 7, "range_over_the_functionals": [6, 8]}, "300 °C": {"r²SCAN+rVV10": 9, "range_over_the_functionals": [9, 10]}}, "in_r²SCAN+rVV10": {"geometry": {"about": "A bond here is a distance within 0.4 Å of the sum of two covalent radii, or 0.3 Å with H, and a partial one within about 0.7 Å.", "binding": "Its H is near enough to the surface's Al for a long or partial bond.", "bonds_to_the_surface": {"adsorbate H (which had bonds to 1 B) to surface Al (which had bonds to 3 O)": {"ang": [1.9], "bond_index_ICOBI": [0.14]}}, "height_of_its_lowest_B_over_the_outermost_Al_and_O_ang": 2.61, "its_most_changed_bonds_free_and_adsorbed_ang": {"B–H": [[1.188, 1.225], [1.313, 1.332], [1.313, 1.33], [1.313, 1.299]]}, "largest_move_in_the_slab_but_for_H_ang": {"Al": 0.2}, "shortest_distance_to_its_periodic_images_ang": 9.26}, "parts_of_the_energy_eV": {"straining_the_slab": 0.11, "straining_the_adsorbate": 0.06, "joining_the_two_in_those_shapes": -0.83}, "rVV10's_term_within_the_whole_eV": -0.21, "bader_charges_e": {"net_on_the_adsorbate's_atoms": -0.03, "at_its_closest_bonds_before_and_after": {"adsorbate H (which had bonds to 1 B)": [-0.61, -0.7], "surface Al (which had bonds to 3 O)": [2.55, 2.56]}}, "dipole_of_the_free_adsorbate_debye": 0.0, "shift_of_the_vacuum_level_on_adsorption_eV": -0.25, "other_relaxed_structures": [{"binding": "Its H is near enough to the surface's Al for a long or partial bond.", "closest_bonds": ["adsorbate H (which had bonds to 1 B) to surface Al (which had bonds to 3 O), 1.90 Å"], "energy_from_the_same_zero_eV": -0.62}], "structure": {"about": "In Å, from the slab's nearest atom, with z along the outward normal.", "cell_ang": [[12.576, 0.0, 0.0], [-6.288, 10.891, 0.0], [0.0, 0.0, 28.0]], "adsorbate": ["B 0.99 -0.79 2.31", "H 0.12 -0.03 1.89", "H 0.47 -1.31 3.39", "H 2.05 -0.32 2.55", "B 0.47 -2.40 2.63", "H 1.23 -3.17 3.11", "H 1.10 -1.86 1.59", "H -0.64 -2.68 2.34"], "nearest_atoms_of_the_slab": ["Al 0.00 0.00 0.00", "O 0.63 -3.02 -0.34", "O 1.55 -0.60 -0.37", "O -0.27 1.64 -0.35", "O -1.27 -1.07 -0.35", "O 3.19 -2.63 -0.34", "Al 1.80 -2.08 -1.51", "O -2.00 -3.71 -0.34", "Al 0.90 -4.69 -0.25", "Al -0.89 -2.59 -1.21", "O 4.21 0.09 -0.34", "O 2.30 2.02 -0.34", "Al 4.50 -1.57 -0.23", "O -2.91 0.95 -0.34"]}}, "orbital_levels_from_the_vacuum_eV": {"about": "A thin slab's edges differ from a thick crystal's, and may be those of either face. An empty level within 1.2 eV of the vacuum is left out.", "r²SCAN+rVV10": {"clean_slab_over_the_whole_zone": {"highest_filled": -6.63, "lowest_empty": -1.29}, "free_adsorbate": {"highest_filled": -8.14, "lowest_empty": -1.6}, "with_the_adsorbate_on_the_mesh": {"highest_filled": -6.4, "lowest_empty": -1.87, "shares_of_those_on_the_adsorbate": [0.0, 0.87]}}, "HSE06": {"clean_slab_over_the_whole_zone": {"highest_filled": -7.37}, "free_adsorbate": {"highest_filled": -8.85, "lowest_empty": -1.37}, "with_the_adsorbate_on_the_mesh": {"highest_filled": -7.12, "lowest_empty": -1.54, "shares_of_those_on_the_adsorbate": [0.0, 0.87]}}}, "runs_below": "They are those on the slab with its adsorbate, and any that ran out of memory. The references' had like inputs, and are left out with their warnings. The first steps were stopped after six on purpose, which the DFT code can call a failure.", "run_times": ["search for poses with the learned potential PET-MAD-S 1.6.0 and D3 (148 atoms): 1,025 s on 16 vCPUs (AMD EPYC).", "r²SCAN+rVV10 first steps from several poses in the DFT code, 3 runs (148 atoms): 201 to 403 s each on 8 vCPUs (AMD EPYC).", "r²SCAN+rVV10 relaxation, 4 runs (148 atoms): 99 to 168 s each on 8 vCPUs (AMD EPYC).", "r²SCAN+rVV10 single point, 2 runs (148 atoms): 146 s each on 8 vCPUs (AMD EPYC).", "rev-vdW-DF2 and RPBE single points (148 atoms): 53 s on 8 vCPUs (AMD EPYC).", "HSE06 single point (148 atoms): 12 s on one H200.", "ωB97M-V single point (148 atoms): 20 s on one H200."]}